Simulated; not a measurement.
{"formula": "Sr4Rh3C5", "space_group": "C2/m", "property": "relaxed structure and formation energy", "method": {"name": "r²SCAN", "program": "dft", "known_error": "On alloys and other crystals with few anions or none in our tests, it missed measured formation enthalpies by 0.05 eV per atom and volumes by 1.5% on average. Its competing phases and elements may have used any of our builds. Put on one zero, their energies agreed within 0.13 meV per atom in nine of ten, but about one magnetic run in fifty ended in another state."}, "notes": ["A learned potential took the relaxation's first steps, and DFT finished it. No distortion of lower symmetry was looked for, except any that an order of spins or orbitals brings, so the crystal may be unstable against one.", "The hull is built from a list of measured and predicted phases of these elements, in the same method. Most of those were relaxed by a learned potential and then loosely by DFT, which in a few left the potential's cell as it was.", "In our tests the cohesive energies of 22 transition metals missed by 0.4 eV per atom on average, and a compound carries its elements' errors in proportion.", "The states at the Fermi level are averaged over about 0.1 eV.", "A label such as Sr1 counts that element's sites, in the structure's order.", "Our list of phases has no other structure of this formula, so none was compared."], "values": {"formation_energy_eV_per_atom": -0.253, "energy_above_hull_meV_per_atom": 0, "cohesive_energy_eV_per_atom": 5.38, "band_gap_eV": 0.0, "states_at_fermi_level_per_eV_per_atom": 0.26, "unenhanced_sommerfeld_coefficient_mJ_per_K2_per_mol_of_atoms": 0.6, "density_g_per_cm3": 5.23, "volume_Å3_per_atom": 19.03, "magnetic_order": "none", "dimensions_of_bonding": 3, "is_polar": false, "nearest_neighbours_Å": {"C–C": 1.28, "Rh–C": 1.97, "Sr–C": 2.74}, "neighbours": {"Sr1 and Sr2": "5 C at 2.74 to 3.03 Å [more C from 3.59 Å]", "Rh1": "2 C at 2.00 Å (180° apart) and 4 Rh at 2.80 Å", "Rh2": "2 C at 1.97 and 1.99 Å (173° apart) and 2 Rh at 2.80 Å", "C1": "4 Rh (2 at 1.97 and 2 at 2.00 Å) and 2 Sr at 2.75 Å", "C2": "1 C at 1.28 Å and 5 Sr (1 at 2.74, 2 at 2.87 and 2 at 3.03 Å)", "C3": "1 C at 1.28 Å, 1 Rh at 1.99 Å (C–C–Rh 168°) and 4 Sr (2 at 2.75 and 2 at 2.97 Å)"}, "shortest_distances_of_other_pairs_Å": {"Sr–Rh": 3.11, "Sr–Sr": 3.68}, "lowest_mixture_of_other_formulas": [{"formula": "Sr3RhC4", "space_group": "C2/m", "share_of_atoms": 0.606, "formation_energy_eV_per_atom": -0.228, "structure_is_from": "Alexandria"}, {"formula": "SrRh2", "space_group": "Fd-3m", "share_of_atoms": 0.261, "formation_energy_eV_per_atom": -0.278, "structure_is_from": "the Materials Project"}, {"formula": "SrC6", "space_group": "P6_3/mmc", "share_of_atoms": 0.133, "formation_energy_eV_per_atom": -0.081, "structure_is_from": "the Materials Project"}], "energy_above_that_mixture_meV_per_atom": -31}, "structure": {"cell": {"a": 11.678, "b": 3.995, "c": 10.524, "beta": 111.53}, "sites": [["Sr", "4i", 0.0975, 0, 0.3969], ["Sr", "4i", 0.2538, 0, 0.8391], ["Rh", "2a", 0, 0, 0], ["Rh", "4i", 0.4587, 0, 0.1652], ["C", "2b", 0, 0.5, 0], ["C", "4i", 0.3307, 0, 0.3929], ["C", "4i", 0.3946, 0, 0.3163]], "relaxed_in": "r²SCAN", "before_relaxation": {"source": "a calculated one, made by putting other elements into a structure from the Materials Project or the Crystallography Open Database and relaxing it with the learned potential PET-OMat", "space_group": "C2/m", "cell": {"a": 11.912, "b": 4.001, "c": 10.462, "beta": 112.19}, "sites": [["Sr", "4i", 0.1003, 0, 0.3988], ["Sr", "4i", 0.2563, 0, 0.8387], ["Rh", "2a", 0, 0, 0], ["Rh", "4i", 0.4578, 0, 0.1661], ["C", "2b", 0, 0.5, 0], ["C", "4i", 0.3269, 0, 0.3899], ["C", "4i", 0.3942, 0, 0.3172]]}}, "notes_on_the_results": {"notes": ["Through its 5 C, Sr1 shares edges with 6 Sr, and corners with 6 Sr (Sr–C–Sr 89 to 177°). Through its 5 C, Sr2 shares edges with 4 Sr, and corners with 7 Sr (Sr–C–Sr 89 to 180°). That count leaves out Rh.", "The formation energy is relative to fcc Sr (ferromagnetic in r²SCAN, unlike the real metal; the moments lower that metal by about 8 meV per Sr atom), fcc Rh and graphite.", "The relaxed crystal is itself among the listed phases, one from OQMD.", "No lower state came from starting with parallel or opposed spins."]}, "run_times": {"relaxation_and_ground_state": ["The learned potential PET-MAD, first guess at the structure, which DFT may not use (12 atoms): 15 s on 4 vCPUs (AMD EPYC).", "r²SCAN single point, 4 runs (12 atoms): from 14 s (162 k-points, light settings) to 19 s (48 k-points, spin-polarised) on 4 vCPUs (AMD EPYC), summing to 66 s.", "r²SCAN single point, 6 runs: from 10 s (12 atoms, 162 k-points, spin-polarised, light settings) to 26 s (24 atoms, 90 k-points, spin-polarised, light settings) on 16 vCPUs (AMD EPYC), summing to 94 s.", "r²SCAN relaxation, 2 runs (12 atoms): 13 s (180 k-points, 6 steps) and 21 s (432 k-points, 4 steps) on 16 vCPUs (AMD EPYC).", "r²SCAN single point with band energies (12 atoms, 200 k-points, bands at 282 k-points): 13 s on 16 vCPUs (AMD EPYC).", "Together these used 43 vCPU-minutes."]}}